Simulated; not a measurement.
{"formula": "CsCeS2", "space_group": "P6_3/mmc", "property": "relaxed structure and formation energy", "method": {"name": "r²SCAN+rVV10", "program": "dft"}, "notes": ["A learned potential took the relaxation's first steps, and DFT finished it. No distortion of lower symmetry was looked for, except any that an order of spins or orbitals brings, so the crystal may be unstable against one.", "The hull is built from a list of measured and predicted phases of these elements, in the same method. Most of those were relaxed by a learned potential and then loosely by DFT, which in a few left the potential's cell as it was.", "The formation energy is relative to bcc Cs, fcc Ce and orthorhombic S₈.", "r²SCAN leaves the 4f electron of trivalent Ce at the Fermi level, which can make an insulator a metal. A partly filled 4f shell has several states in r²SCAN, and a calculation can end in one that is up to 0.1 eV per atom above the lowest.", "Beside the open 4f shell of trivalent Ce, Eu or Yb, the gap in r²SCAN+rVV10 usually opens at the 4f levels, and was 4 to 8 times too narrow in our tests on five oxides.", "r²SCAN+rVV10 can choose the wrong magnetic order, or give one to a crystal that really has none.", "The moment on Ce is the spin alone, without the orbital moment, which opposes the spin and is usually larger."], "caution": "Some of these results are doubtful; see the notes after them.", "structure": {"cell": {"a": 4.254, "c": 16.024}, "sites": [["Cs", "2c", "1/3", "2/3", 0.25], ["Ce", "2a", 0, 0, 0], ["S", "4f", "1/3", "2/3", 0.5941]], "relaxed_in": "r²SCAN+rVV10", "before_relaxation": {"source": "a calculated one from the Open Quantum Materials Database", "space_group": "P6_3/mmc", "cell": {"a": 4.312, "c": 16.173}, "sites": [["Cs", "2c", "1/3", "2/3", 0.25], ["Ce", "2a", 0, 0, 0], ["S", "4f", "1/3", "2/3", 0.5949]]}}, "values": {"formation_energy_eV_per_atom": -2.132, "energy_above_hull_meV_per_atom": 0, "cohesive_energy_eV_per_atom": 4.95, "band_gap_eV": 0.69, "gap_is_direct": false, "least_direct_gap_eV": 0.71, "density_g_per_cm3": 4.46, "volume_Å3_per_atom": 31.4, "magnetic_order": "ferromagnetic", "kind_of_order_is_decided_in_this_method": false, "net_moment_μB_per_formula_unit": 1.0, "dimensions_of_bonding": 3, "is_polar": false, "nearest_neighbours_Å": {"Ce–S": 2.88, "Cs–S": 3.5}, "neighbours": {"Cs": "6 S at 3.50 Å [CsS₆ trigonal prism]", "Ce": "6 S at 2.88 Å [CeS₆ octahedron, angles 85 to 95°]", "S": "3 Ce at 2.88 Å and 3 Cs at 3.50 Å"}, "lowest_mixture_of_other_formulas": [{"formula": "Cs2Ce3S6", "space_group": "C2/m", "share_of_atoms": 0.458, "formation_energy_eV_per_atom": -2.113, "structure_is_from": "Alexandria"}, {"formula": "Ce3S4", "space_group": "I-43d", "share_of_atoms": 0.292, "formation_energy_eV_per_atom": -2.407, "structure_is_from": "the Materials Project"}, {"formula": "Cs2S", "space_group": "Pnma", "share_of_atoms": 0.25, "formation_energy_eV_per_atom": -1.279, "structure_is_from": "the Materials Project"}], "energy_above_that_mixture_meV_per_atom": -142}, "notes_on_the_results": {"notes": ["The lowest orders that were compared lie within 1 meV per magnetic atom of each other, so in this method the crystal would order only below about 10 K, if at all, unless other pairs of spins couple more strongly.", "Through its 6 S, Ce shares edges with 6 Ce. That count leaves out Cs.", "Another structure of this formula, one from the Materials Project in space group R-3m, lies 3 meV per atom above the crystal, which counts as a tie, and has nearly the same volume.", "The relaxed crystal is itself among the listed phases, one built by analogy with a form of CsNdS₂.", "The magnetic order is undecided, since the lowest states are too close to rank with confidence.", "The gap depends on the order: in r²SCAN+rVV10 and on the same k-points, another state, with opposed spins and no net moment, has a gap that is 0.06 eV wider.", "The band gap is indirect, from K to M. Both edges of the gap belong to the majority spin. The least direct gap within one spin lies at M."], "on_the_method": {"known_error": "On compounds with a large volume per atom in our tests, it missed measured formation enthalpies by 0.06 eV per atom and volumes by 1.7% on average. Its competing phases and elements may have used any of our builds. Put on one zero, their energies agreed within 0.13 meV per atom in nine of ten, but about one magnetic run in fifty ended in another state."}}, "run_times": {"relaxation_and_ground_state": ["The learned potential PET-MAD, first guess at the structure, which DFT may not use (8 atoms): 13 s on 4 vCPUs (AMD EPYC).", "r²SCAN+rVV10 single point, 6 runs (spin-polarised): from 51 s (8 atoms, 98 k-points, light settings) to 2.4 min (8 atoms, 243 k-points) on 4 vCPUs (Intel Xeon), summing to 8.7 min.", "r²SCAN+rVV10 single point, 6 runs (spin-polarised): from 28 s (16 atoms, 48 k-points, light settings) to 1.7 min (8 atoms, 243 k-points) on 16 vCPUs (Intel Xeon), summing to 5.6 min.", "r²SCAN+rVV10 relaxation (8 atoms, 98 k-points, spin-polarised, 5 steps): 28 s on 16 vCPUs (AMD EPYC).", "r²SCAN+rVV10 single point (8 atoms, 98 k-points, light settings): 14 s on 4 vCPUs (Intel Xeon).", "r²SCAN+rVV10 single point with band energies, 2 runs (8 atoms, 243 k-points, spin-polarised): 16 s (bands at 80 k-points) and 27 s (bands at 26 k-points) on 16 vCPUs.", "Together these used 2.4 vCPU-hours."]}}